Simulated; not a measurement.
{"material": "amorphous Sn₄₄In₂₉Ga₂₇ oxide", "family": "amorphous oxide semiconductors", "design": {"base": "Sn", "second": "In", "second_percent": 29, "third": "Ga", "third_percent": 27, "fourth": null, "fourth_percent": 0}, "nominal_atomic_percent": {"Ga": 9.93, "In": 10.66, "O": 63.24, "Sn": 16.18}, "method": "One cell of this glass, which learned potentials quenched from the melt and DFT then relaxed. One cell's values scatter about the glass's. Springs kept the hot anions from pairing. So fast a quench leaves more disorder than a real glass has, and the composition may really crystallise or unmix. VASP then calculated the cells in r²SCAN+rVV10 at one k-point, without spin. A cell counts as relaxed if no force is over 0.15 eV/Å. A learned potential proposes how the ions follow a strain or a field, and directions in which it slides are pinned. That can leave one cell's modulus a fifth too high. The moduli are Voigt's averages, an upper bound. Neighbours are counted within 1.32 times the cation's usual distance to its three nearest anions, and their means are over the cations. The mean bond length averages each kind of bond's median. The formation energy is from the elements' crystals and molecules, whose runs had their own cutoff and k-meshes, with no correction. The electrons' responses are plain r²SCAN's. ε∞ is from our DFT code, by perturbation theory on a 3×3×3 mesh, with the cells as VASP had relaxed them. The ions' part of κ is VASP's, with Born charges from a finite field at one k-point. The spectrum is VASP's, of independent electrons on a 3×3×3 mesh, with the empty bands raised by HSE06's shift. Tauc's line is fitted where α is 30,000 to 200,000 per cm, and no gap is given where it ends well below the cells' lowest transitions. The index is at 633 nm, from our DFT code's ε∞, with that spectrum's dispersion.", "check_against_measurements": {"summary": "Against measurements on dense films and bulk glasses of oxides and oxynitrides, this method's mean error, and its root-mean-square error in a change, were: density 1% low and 5% (45 cases); Young's modulus 18% low and 21% (29 cases); index 1% high and 3% (34 cases); dielectric constant κ 3% low and 37% (76 cases); Tauc gap 13% low and 23% (31 cases, and 1 with no value). Over amorphous materials of all sorts, they were 1% high and 2% for 50 bond lengths, and 1% high and 13% for 53 coordination numbers. No formation energy or thermal conductivity was compared. Those cases had ε∞ from VASP's finite field at one k-point, so the index and κ with our DFT code's ε∞ haven't been compared with measurements.", "properties": {"density": {"bar": "met", "least_change_taken_as_resolved": "12%"}, "Young's modulus": {"bar": "missed, with an error in a change of 21% (23% among films), against a bar of 11% and 64% for predicting no change", "least_change_taken_as_resolved": "26%"}, "refractive index": {"bar": "missed, with an error in a change of 4.1% among films, against a bar of 3.5% and 19% for predicting no change", "least_change_taken_as_resolved": "7%"}, "dielectric constant κ": {"bar": "missed, with an error in a change of 37% (45% among films), against a bar of 15% and 90% for predicting no change", "least_change_taken_as_resolved": "57%"}, "mean bond length": {"bar": "missed, with an error in a change of 2.7% among films, against a bar of 2% and 22% for predicting no change", "least_change_taken_as_resolved": "4%"}, "mean coordination number": {"bar": "missed, with an error in a change of 13% (15% among films), against a bar of 10% and 69% for predicting no change", "least_change_taken_as_resolved": "17%"}}}, "atoms_in_the_cell": {"Ga": 10, "In": 10, "O": 62, "Sn": 16}, "density_g_per_cm3": 6.564, "youngs_modulus_gpa": 123.938, "mean_coordination": 5.611, "mean_bond_length_angstrom": 2.059, "formation_energy_ev_per_atom": -1.829, "static_dielectric_constant": 16.392, "refractive_index": 2.133, "bulk_modulus_gpa": 105.947, "shear_modulus_gpa": 47.485, "electronic_dielectric_constant": 4.326, "hse06_gap_between_levels_at_gamma_ev": 2.533, "failures": [], "structure_from_the_learned_potential": {"cubic_cell_side_angstrom": 10.634, "positions_angstrom": {"Ga": [[7.4, 1.386, 9.094], [0.679, 4.607, 4.129], [9.419, 5.92, 1.642], [0.489, 0.809, 3.313], [5.552, 6.39, 7.004], [1.853, 10.079, 5.818], [6.885, 3.514, 7.024], [8.718, 1.163, 1.383], [5.264, 3.637, 4.736], [8.574, 3.305, 3.257]], "In": [[5.36, 8.846, 0.987], [1.76, 5.956, 9.689], [4.766, 8.859, 5.419], [3.397, 1.225, 3.978], [10.07, 3.21, 6.692], [0.352, 7.85, 3.415], [0.64, 0.765, 9.081], [5.796, 2.517, 1.509], [8.426, 6.15, 5.056], [4.624, 3.937, 9.438]], "O": [[2.875, 4.662, 8.357], [4.54, 5.229, 3.554], [1.868, 4.177, 2.782], [1.34, 0.985, 4.934], [5.216, 8.243, 7.458], [6.428, 7.016, 5.078], [8.881, 0.359, 4.493], [9.731, 7.775, 8.932], [6.134, 1.077, 10.6], [8.815, 1.944, 10.301], [10.076, 1.89, 2.34], [3.795, 10.19, 1.223], [10.003, 6.643, 6.501], [8.262, 9.367, 6.768], [1.338, 4.51, 6.005], [8.258, 10.149, 9.404], [2.073, 7.599, 2.057], [0.234, 5.347, 0.371], [4.894, 6.787, 1.418], [2.921, 4.864, 0.535], [6.426, 0.335, 7.775], [9.934, 7.675, 1.377], [7.349, 6.998, 7.673], [9.002, 4.097, 1.603], [2.66, 7.876, 10.228], [8.292, 10.02, 1.639], [7.541, 6.368, 1.733], [9.979, 5.827, 3.481], [3.286, 9.841, 4.368], [5.478, 4.611, 6.426], [6.328, 10.18, 4.918], [3.859, 2.39, 0.427], [7.49, 1.974, 2.517], [8.651, 1.815, 7.403], [8.356, 4.639, 6.69], [3.932, 2.135, 8.44], [6.663, 2.426, 5.559], [6.596, 3.098, 8.75], [3.898, 6.898, 5.928], [8.989, 8.092, 4.225], [5.282, 5.926, 8.996], [3.309, 9.869, 6.929], [1.019, 2.137, 7.533], [0.197, 10.008, 10.631], [9.919, 3.41, 4.587], [4.986, 9.477, 9.569], [8.283, 5.281, 9.944], [5.778, 4.299, 0.56], [0.76, 9.747, 2.636], [0.562, 10.14, 7.395], [4.828, 2.517, 3.284], [10.326, 4.449, 8.508], [0.978, 8.411, 5.506], [2.076, 1.403, 2.344], [0.83, 2.553, 10.372], [6.192, 8.526, 2.865], [3.663, 2.758, 5.482], [2.489, 10.461, 9.572], [1.782, 6.255, 4.132], [1.833, 7.275, 7.926], [7.236, 4.631, 3.908], [7.059, 8.036, 10.333]], "Sn": [[6.512, 6.036, 10.614], [1.979, 6.51, 6.096], [9.762, 3.752, 10.375], [6.884, 9.004, 8.358], [7.595, 0.659, 6.078], [2.103, 3.006, 1.185], [10.074, 8.605, 7.008], [2.676, 3.108, 7.131], [9.117, 8.868, 0.051], [4.246, 0.747, 9.925], [6.134, 6.386, 3.159], [3.066, 5.889, 2.322], [3.326, 8.702, 8.511], [8.982, 5.964, 8.2], [1.946, 9.349, 0.965], [7.79, 9.537, 3.611]]}}, "structure_relaxed_by_dft": {"cubic_cell_side_angstrom": 10.622, "positions_angstrom": {"Ga": [[7.396, 1.38, 9.077], [0.68, 4.582, 4.128], [9.397, 5.908, 1.652], [0.428, 0.808, 3.351], [5.543, 6.382, 6.991], [1.851, 10.081, 5.818], [6.888, 3.503, 7.008], [8.71, 1.163, 1.372], [5.263, 3.632, 4.715], [8.548, 3.291, 3.263]], "In": [[5.352, 8.84, 0.982], [1.748, 5.953, 9.682], [4.774, 8.865, 5.411], [3.377, 1.222, 3.949], [10.076, 3.204, 6.69], [0.347, 7.836, 3.417], [0.624, 0.771, 9.08], [5.794, 2.514, 1.498], [8.411, 6.144, 5.06], [4.615, 3.939, 9.425]], "O": [[2.869, 4.662, 8.346], [4.524, 5.233, 3.558], [1.882, 4.151, 2.79], [1.337, 1.011, 4.944], [5.215, 8.243, 7.444], [6.413, 7.013, 5.08], [8.931, 0.344, 4.472], [9.73, 7.759, 8.928], [6.136, 1.066, 10.587], [8.818, 1.937, 10.276], [10.063, 1.916, 2.327], [3.796, 10.187, 1.232], [10.013, 6.624, 6.493], [8.274, 9.359, 6.754], [1.339, 4.495, 6.004], [8.263, 10.138, 9.382], [2.086, 7.606, 2.072], [0.236, 5.338, 0.394], [4.882, 6.784, 1.413], [2.914, 4.859, 0.537], [6.424, 0.333, 7.746], [9.926, 7.662, 1.381], [7.354, 6.989, 7.649], [8.95, 4.086, 1.594], [2.647, 7.875, 10.23], [8.274, 10.002, 1.623], [7.527, 6.377, 1.734], [9.957, 5.804, 3.488], [3.281, 9.83, 4.369], [5.467, 4.593, 6.419], [6.348, 10.181, 4.899], [3.853, 2.389, 0.42], [7.468, 1.94, 2.528], [8.652, 1.814, 7.399], [8.358, 4.634, 6.68], [3.946, 2.131, 8.412], [6.694, 2.422, 5.522], [6.591, 3.099, 8.743], [3.884, 6.895, 5.931], [8.965, 8.071, 4.211], [5.277, 5.926, 8.977], [3.309, 9.866, 6.934], [1.031, 2.135, 7.536], [0.195, 9.993, 0.005], [9.903, 3.38, 4.589], [4.983, 9.471, 9.554], [8.268, 5.277, 9.927], [5.77, 4.302, 0.56], [0.726, 9.737, 2.655], [0.562, 10.137, 7.398], [4.809, 2.517, 3.259], [10.325, 4.447, 8.508], [0.974, 8.407, 5.5], [2.047, 1.369, 2.324], [0.823, 2.555, 10.361], [6.172, 8.525, 2.867], [3.664, 2.743, 5.467], [2.482, 10.468, 9.566], [1.773, 6.242, 4.126], [1.815, 7.275, 7.919], [7.205, 4.627, 3.903], [7.057, 8.029, 10.31]], "Sn": [[6.501, 6.037, 10.599], [1.967, 6.5, 6.09], [9.747, 3.753, 10.37], [6.885, 8.997, 8.337], [7.618, 0.659, 6.056], [2.096, 2.99, 1.189], [10.082, 8.589, 7.011], [2.686, 3.103, 7.116], [9.109, 8.849, 0.051], [4.245, 0.753, 9.905], [6.121, 6.385, 3.158], [3.057, 5.881, 2.318], [3.315, 8.698, 8.514], [8.98, 5.954, 8.189], [1.939, 9.363, 0.995], [7.792, 9.529, 3.588]]}}, "run_times": ["r²SCAN response to a field in our DFT code, 4 runs (98 atoms): 28 to 29 s each on one H100."]}